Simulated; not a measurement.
{"step": "CHCHCHCHC* + O* → CCHCHCHC* + OH*", "face": "Ir(211)", "about": "Part of a network of reactions for the thermal atomic layer deposition of Ir on itself. The slab was cut from the crystal at rev-vdW-DF2's lattice (a = 3.859 Å), and is 8.5 Å thick, with its lowest 50% of atoms held. It has (111) terraces three atoms wide, between (100) steps. In rev-vdW-DF2's tests of this slab with Cl, CO and an adatom, a finer k-mesh than the energies' moved an energy of adsorption by up to 0.008 eV (0.4%), a wider cell (where the site was the same) by 0.009 eV (0.5%), and more held layers by 0.02 eV (1.2%), where the percentages are of those energies' mean size.", "method": "Plane-wave PAW DFT in our DFT code. rev-vdW-DF2 made the structures and vibrations, from starts that learned potentials proposed, and r²SCAN+rVV10, optB88-vdW and RPBE are single points on those structures. optB88-vdW is close kin to rev-vdW-DF2, so their agreement shows little, and RPBE has no dispersion, so it binds large fragments too weakly. A star marks what is adsorbed. Each fragment is alone in its cell on a clean face, where a film that grows is crowded and rough. Energies are electronic, with no zero-point energy unless they say so. The slab is Ir72, with its lowest 36 atoms held, in a cell of 1.09 nm² by 25 Å, with a dipole correction. Its k-mesh is 2×2 shifted for structures and 3×3 shifted for energies, which are extrapolated from a Gaussian smearing of 0.2 eV. Each energy had a search for lower electronic states. rev-vdW-DF2's also tested for a magnet, and the other methods have spin only where it found one. Wavenumbers are with the slab held still, so by the reduced mass the stretch of a bond to one of its atoms is too low, by up to about half where that atom is much the lighter. Reactants and products are each at their lowest found, and apart, from runs that aren't among those timed here. Atoms count as bonded within 1.22 times the sum of their covalent radii plus 0.1 Å, and hollows of different stacking aren't told apart.", "search": "The learned potential PET-MAD began 18 scans and 40 guesses with the bonds half made, and refined the lowest, which it also tried at 24 other places. Another learned potential climbed from 32 copies of the lowest tops. A second search began from a low pose of CHCHCHCHC* that DFT had relaxed. DFT tried 2 of the lowest paths, and a lower one may exist. Moves between sites and conformers are taken to be faster than the step. One calculator jumped between all these structures, which is the likely cause of any warning on its trajectory's energy.", "known_errors": ["Against 15 barriers of small molecules on Ru, Rh, Ir and NiAl, derived from measurements (three are those of functionals that match molecular beams, one of them RPBE), the mean absolute error was 0.41 eV (46% of the mean size) in rev-vdW-DF2, 0.50 (55%) in r²SCAN+rVV10, 0.35 (39%) in optB88-vdW and 0.16 (18%) in RPBE. On average rev-vdW-DF2 put the 7 from the gas 0.56 eV (77%) too low, the 5 splittings on the surface 0.29 eV (31%) too low and the 3 recombinations 0.28 eV (22%) too high. In rev-vdW-DF2, 29 differences between them of over 0.2 eV (0.87 on average) were 58% off, and 86% had the right sign. So rev-vdW-DF2 missed our pass mark (0.2 eV and 25%, with differences under 50% off and 85% right in sign). RPBE met it. Trends between faces are barely tested. No measured case had a halogen, a precursor or a large ligand, or was on Mo or a silicide.", "A random 162 steps were searched again on PET-MAD alone, about three times as hard and from another seed. In rev-vdW-DF2 its top was over 0.1 eV lower (about 14% of a typical barrier) in 24, and that much higher in 11. Only 10 of the lower ones were converged saddles that lead to the products, and those were at most 0.5 eV lower.", "As a test of the program alone, VASP made r²SCAN+rVV10 single points on the same structures for 1099 steps of smaller fragments without spin. Its barriers differed from our DFT code's by a mean 0.004 eV (0.6% of their mean size), and by at most 0.03."], "outcome": "The top is a saddle that was converged on DFT's forces, with a negative curvature along its mode. DFT relaxations from its two sides gave the structures before and after it. Those could stop at 0.05 eV/Å, so either may be a shelf and no true minimum.", "top_above_the_reactants_eV": {"rev-vdW-DF2": 1.38, "r²SCAN+rVV10": 1.41, "optB88-vdW": 1.42, "RPBE": 1.54, "range": "0.16 eV, 11% of their mean size (0.04 eV without RPBE)"}, "reaction_energy_eV": {"rev-vdW-DF2": 0.01, "r²SCAN+rVV10": -0.02, "optB88-vdW": 0.08, "RPBE": 0.2, "range": "0.22 eV, of values near zero (0.10 eV without RPBE)", "signs": "too near zero to tell"}, "rates": {"about": "By transition-state theory, at kT/h over the highest in free energy of the top and the two sides, with no tunnelling, diffusion or count of equivalent paths. Where two fragments meet, a constant is per site, and is to be multiplied by both coverages. The adsorbate's atoms vibrate harmonically on a rigid slab, with imaginary modes and those under 50 cm⁻¹ raised to that, which understates the entropy of what is loosely bound.", "°C": [200, 300, 400], "forward": {"rev-vdW-DF2_zero_point_change_to_the_top_eV": -0.14, "rev-vdW-DF2_prefactor_over_the_top_at_300_°C_per_s": "1.2e+13", "log10_rate_constant_per_s": {"rev-vdW-DF2": [-0.2, 2.2, 3.9], "r²SCAN+rVV10": [-0.5, 1.9, 3.6], "optB88-vdW": [-0.6, 1.8, 3.6], "RPBE": [-1.9, 0.8, 2.6], "range": [1.7, 1.4, 1.3], "range_without_RPBE": [0.4, 0.4, 0.3]}}, "backward": {"rev-vdW-DF2_zero_point_change_to_the_top_eV": -0.13, "rev-vdW-DF2_prefactor_over_the_top_at_300_°C_per_s": "5.2e+12", "log10_rate_constant_per_s": {"rev-vdW-DF2": [-0.5, 1.8, 3.5], "r²SCAN+rVV10": [-1.2, 1.3, 3.0], "optB88-vdW": [-0.2, 2.1, 3.7], "RPBE": [-0.3, 2.0, 3.6], "range": [1.0, 0.8, 0.7], "range_without_RPBE": [1.0, 0.8, 0.7]}}}, "in_rev-vdW-DF2": {"apart": {"CHCHCHCHC*": "C to 3 Ir; C to 1 Ir (×3); C to 2 Ir", "O*": "O to 2 Ir", "CCHCHCHC*": "C to 3 Ir (×2); C to 1 Ir (×2)", "OH*": "O to 2 Ir"}, "along_the_path": {"before": {"eV_against_the_top_on_the_structures_mesh": -0.87, "parting_C8–H9_Å": 1.1, "forming_H9–O10_Å": 2.26, "bonded": "C to 3 Ir; C to 1 Ir (×2); C to 2 Ir; O to 2 Ir"}, "top": {"eV_against_the_top_on_the_structures_mesh": 0.0, "parting_C8–H9_Å": 1.4, "forming_H9–O10_Å": 1.24, "bonded": "C to 3 Ir; C to 1 Ir (×2); C to 2 Ir; O to 2 Ir"}, "after": {"eV_against_the_top_on_the_structures_mesh": -1.05, "parting_C8–H9_Å": 2.86, "forming_H9–O10_Å": 0.98, "bonded": "C to 3 Ir (×2); O to 2 Ir"}}, "at_the_top": {"bonds_to_the_slab_Å": {"C1–Ir(s)": [1.98, 2.04, 2.06], "C2–Ir(s)": [2.25], "C6–Ir(s)": [2.27], "C8–Ir(s)": [2.01, 2.07], "O10–Ir(s)": [2.0, 2.04]}, "own_bonds_Å": {"C1–C2": 1.43, "C2–C4": 1.43, "C4–C6": 1.42, "C6–C8": 1.46, "C8–H9": 1.4, "H9–O10": 1.24}, "bader_charge_e": -1.17, "bader_charges_e": {"C1": -0.4, "C2": -0.06, "C4": -0.01, "C6": -0.08, "C8": -0.38, "O10": -0.86}, "work_function_eV": {"clean": 5.53, "with_it": 4.9}, "d_band_centre_of_the_bonded_atoms_when_clean_eV": -2.05, "largest_move_of_a_slab_atom_Å": 0.22, "wavenumbers_cm-1": "1580i 146 173 253 291 311 364 395 455 482 514 533 598 628 764 820 833 913 948 1051 1128 1153 1172 1190 1318 1376 1399 3023 3056 3071", "structure_Å": "C1 0.00 0.00 1.02; C2 0.83 -0.60 2.02; H3 1.23 0.01 2.84; C4 1.03 -2.01 2.08; H5 1.77 -2.38 2.79; C6 0.30 -2.98 1.34; H7 0.41 -4.02 1.67; C8 -0.86 -2.67 0.52; H9 -2.08 -3.11 1.04; O10 -3.06 -3.83 1.26; Ir(s) -0.85 -0.97 -0.56; Ir(s) -0.50 1.66 0.08; Ir(s) 1.83 -0.10 0.07; Ir(s) 1.41 -2.74 -0.62; Ir(s) -1.12 -3.56 -1.33; Ir(s) -2.54 -5.40 0.07; Ir(s) -4.66 -3.52 0.08"}}, "run_times": ["a search for a fragment's poses with the learned potential PET-MAD (81 atoms): 663 s on 16 vCPUs (AMD EPYC).", "a search for a step's saddles with the learned potential PET-MAD, 2 runs (82 atoms): 1,871 to 3,104 s each on 16 vCPUs (AMD EPYC, Intel Xeon).", "rev-vdW-DF2 search for a saddle and its ends in our DFT code, with the learned potential PET-MAD choosing the steps, 3 runs (82 atoms): 588 to 658 s each on 16 vCPUs (AMD EPYC).", "rev-vdW-DF2 relaxation of a slab in our DFT code (72 atoms): 37 s on 16 vCPUs (AMD EPYC).", "rev-vdW-DF2 single point on a slab in our DFT code, with a search for lower electronic states, 3 runs (72 to 82 atoms): 23 to 519 s each on 16 vCPUs (AMD EPYC, Intel Xeon).", "r²SCAN+rVV10 single point on a slab in our DFT code, with a search for lower electronic states, 2 runs (72 to 82 atoms): 120 to 202 s each on 16 vCPUs (AMD EPYC).", "optB88-vdW single point on a slab in our DFT code, with a search for lower electronic states, 2 runs (72 to 82 atoms): 48 to 90 s each on 16 vCPUs (AMD EPYC).", "RPBE single point on a slab in our DFT code, with a search for lower electronic states, 2 runs (72 to 82 atoms): 37 to 61 s each on 16 vCPUs (AMD EPYC).", "searches for saddles and their ends with a learned potential, and not DFT (82 atoms): 29 s on one shared H100.", "rev-vdW-DF2 force constants of an adsorbate by finite differences in our DFT code, 2 runs (82 atoms): 763 to 1,151 s each on 16 vCPUs (Intel Xeon)."]}